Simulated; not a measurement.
{"property": "hyperfine couplings of a paramagnetic defect, as ESR and ENDOR would see them", "host": "wurtzite AlN", "formula": "AlN", "defect": "Ga on a site of Al next to Li on a site of Al", "symbol": "Ga_Al–Li_Al", "charge": 1, "spin_S": "3/2", "method": "Every coupling is calculated by DFT, and not measured, in the plane-wave PAW program VASP 6.6.1 (a patched build), with the tensors as in Szász, Hornos, Marsman and Gali (Phys. Rev. B 88, 075202). Each is under its method's name: the screened hybrid HSE06; DD-PBE0, an unscreened hybrid with a share of 1/ε∞ = 0.236 of exact exchange (with ε∞ from r²SCAN in our DFT code); the meta-GGA r²SCAN; or the GGA PBEsol. With less exact exchange a trapped carrier tends to spread further. The cell has 160 sites, on r²SCAN's lattice from our DFT code, with the Γ point alone, a cutoff of 435 eV and the PAW files Al_GW, Ga_d_GW, Li_sv_GW and N. The starting structure and the spin came from an earlier search over sites, shapes and spins, in r²SCAN and HSE06 in our DFT code. HSE06 relaxed it at that spin, aiming at forces under 0.05 eV/Å. Each method was then made self-consistent at that one structure and spin, from HSE06's orbitals. To show the one k-point's error, which is probably smaller in the hybrids, PBEsol was also run on a 2×2×2 Monkhorst–Pack mesh. The contact term includes VASP's perturbative term for the core's polarisation at N, which VASP finds with a GGA's potential in every method. It leaves out the frozen core's polarisation at Al and Ga. No zero-field splitting is given, since this method can't give one for spins on heavier atoms or on separate anions. The calculation is scalar-relativistic, with no spin–orbit coupling, and so has no g shift and no orbital term. It has no vibrations either. Nuclear spins, moments and abundances are from EasySpin's table, after Stone (IAEA INDC(NDS)-0658 and 0650).", "lab_check": "For nuclei other than transition-metal guests' own, the method passed its check against 73 measured couplings of 45 centres: HSE06's median error in a coupling's size was 7%, with 65 within 30%. DD-PBE0's was 7%, r²SCAN's 10% and PBEsol's 19%. HSE06's median error in 16 measured quadrupole couplings' sizes was 8%, and 58 of 71 centres had the point group of their source's model. Signs weren't checked, and many of the measured values were read from abstracts or from others' tables. Another 8 measured centres have no finished calculation.", "known_error": "In tests in HSE06 on a few centres, the largest coupling of the atom with the most spin changed by up to 7% in a cell twice as large (5 centres, in SiC, AlN, Si₃N₄ and HfO₂), by up to 3% with a higher cutoff and finer grids (9 centres), and by under 1% when relaxed further (10). In the first two of those tests, weaker couplings changed by up to 11% and 6%. All of those were at the Γ point. For five more centres in smaller cells of InGaZnO₄, In₂O₃ and ZnO, three of them at a mean-value point, the higher cutoff and finer grids changed none by over 4%. In narrower gaps the spin reaches further, and the errors are larger: for Se⁺ in Si, in PBEsol, 512 sites on a mesh changed the nearest Si's coupling by about 20%, and a weaker one by over a factor of two. Each PAW file was tested on a few small radicals or free ions, against all-electron X2C in PySCF in the same functional, with the coupling's operator by our own code. Each isotope below has VASP's error in a for the worst test with s-like spin, and for the worst with pure p or d spin, whose a comes from polarisation alone, where there was such a test. Those errors are percentages of the all-electron HSE06 value, and a positive one lies on the side away from zero. With p or d spin, much of r²SCAN's and PBEsol's difference from HSE06 in a is this error in the core's treatment, so b and the atoms' spins compare the functionals more fairly. The field gradients weren't tested in that way. Quadrupole couplings of B, Zn, Ga, Ge and In may be somewhat off. Searching 61 defects again, with three times the random moves, found a lower state at 7 of their 183 stable charges (4%).", "definitions": "Couplings are for H = S·A·I, with the state's whole spin S, and include the sign of the isotope's magnetic moment. The isotropic part a is the contact term. The axial part b is half of the dipolar principal value of largest size, so an axial tensor has a + 2b along its axis and a − b across it. At g = 2, 28.0 MHz splits a line by 1 mT. Vzz is the electric field gradient's principal value of largest size, and η is |Vxx − Vyy|/|Vzz|. In the methods other than HSE06, b and Vzz are from the principal values whose axes lie nearest to HSE06's. An atom's spin is the net spin, in electrons, of all the space that is nearer to it than to any other atom, so a vacancy's is shared among its neighbours. The parts by angular momentum are those within its PAW sphere, which misses much of a diffuse orbital and can take in some of a neighbour's. Places are in Å from the defect's middle. They and the axes are in the Cartesian frame of the primitive cell below. A small v is a vacancy.", "notes": ["Another state, with Sz = 1/2, was relaxed too, and in HSE06 lies 0.04 eV above this one. That one has opposed spins, and so is a mixture of spin states, whose own energies usually lie further apart.", "The quadrupole coupling of Al may be somewhat too small, through its PAW file.", "The quadrupole coupling of Li may be somewhat too large. "], "structure_in_HSE06": {"in_words": "One Li lies on a 4-fold site of Al, with 4 N at 2.01 to 2.10 Å. One Ga lies on a 4-fold site of Al, with 4 N at 1.92 to 1.96 Å. Those two atoms are 3.05 Å apart.", "atoms_as_element_x_y_z_spin": ["Li -0.78 -0.45 1.23 0.13", "Ga 0.78 0.45 -1.23 0.00", "N -0.82 -0.47 -1.77 0.02", "N 2.37 -0.48 -1.79 0.02", "N 0.78 2.29 -1.79 0.02", "N 0.96 0.56 0.72 0.70", "N -0.77 -0.44 3.24 0.26", "N -2.52 0.56 0.65 0.72", "N -0.77 -2.47 0.65 0.72"]}, "spin_on_all_atoms_by_element": {"HSE06": {"Al": 0.0, "Ga": 0.0, "Li": 0.13, "N": 2.88}, "DD-PBE0": {"Al": 0.0, "Ga": 0.0, "Li": 0.12, "N": 2.88}, "r²SCAN": {"Al": -0.01, "Ga": 0.0, "Li": 0.12, "N": 2.89}, "PBEsol": {"Al": 0.05, "Ga": 0.0, "Li": 0.1, "N": 2.84}, "PBEsol on the mesh": {"Al": 0.06, "Ga": 0.0, "Li": 0.11, "N": 2.83}}, "isotopes": {"⁶⁹Ga": {"I": "3/2", "γ/2π_MHz/T": 10.248, "Q_barn": 0.171, "natural_abundance_percent": 60.108, "tests_on_radicals": {"with s-like spin": {"all_electron_a_in_HSE06_MHz": 1783, "VASP's_error_percent": {"HSE06": -1, "r²SCAN": -3, "PBEsol": 0}}, "with pure p spin": {"all_electron_a_in_HSE06_MHz": -310, "VASP's_error_percent": {"HSE06": 22, "r²SCAN": 31, "PBEsol": 5}}, "VASP's_error_in_b_in_HSE06_percent": -2}}, "⁷Li": {"I": "3/2", "γ/2π_MHz/T": 16.548, "Q_barn": -0.04, "natural_abundance_percent": 92.41, "tests_on_radicals": {"with s-like spin": {"all_electron_a_in_HSE06_MHz": 385, "VASP's_error_percent": {"HSE06": -5, "r²SCAN": -7, "PBEsol": -4}}}}, "¹⁴N": {"I": "1", "γ/2π_MHz/T": 3.078, "Q_barn": 0.02044, "natural_abundance_percent": 99.632, "tests_on_radicals": {"with s-like spin": {"all_electron_a_in_HSE06_MHz": 127, "VASP's_error_percent": {"HSE06": 2, "r²SCAN": 13, "PBEsol": 5}}, "with pure p spin": {"all_electron_a_in_HSE06_MHz": 26.2, "VASP's_error_percent": {"HSE06": 6, "r²SCAN": 67, "PBEsol": 22}}, "VASP's_error_in_b_in_HSE06_percent": 3}}, "²⁷Al": {"I": "5/2", "γ/2π_MHz/T": 11.103, "Q_barn": 0.1466, "natural_abundance_percent": 100.0, "tests_on_radicals": {"with s-like spin": {"all_electron_a_in_HSE06_MHz": 640, "VASP's_error_percent": {"HSE06": -1, "r²SCAN": -5, "PBEsol": 0}}, "with pure p spin": {"all_electron_a_in_HSE06_MHz": -118, "VASP's_error_percent": {"HSE06": 4, "r²SCAN": 11, "PBEsol": -4}}, "VASP's_error_in_b_in_HSE06_percent": 0}}}, "about_the_shells": "No symmetry was imposed on the runs. The approximate point group has those of the crystal's operations that keep the nearby atoms within 0.07 Å (0.2 Å in a flexible network, if its bonds match), and the main spins and their couplings within 15%, in HSE06 or on a mesh if one was run. Spins and tensors are averaged over it, since the supercell and its k-point often have less symmetry than the defect. Where they split like nuclei by more than that, the group found is too low. A shell is the nuclei of one element that lie about as far from the defect's middle and whose principal values match within about 5% of the largest, by symmetry or by chance. Its values are their mean, and its place, neighbours and axis are those of one of them. Only the defect's own atoms, those with the most spin and the most strongly coupled are given, and none that lies nearly as close to the defect's image in the next cell. The values are for one frozen structure, whose spin can be gathered on fewer atoms than ESR finds. A real centre that hops or tunnels between like distortions shows their average, and one on another of the host's sites may differ.", "approximate_point_group": "Cs", "shells": [{"nucleus": "⁶⁹Ga", "count": 1, "role": "the defect's own", "place_Å": "0.78 0.45 -1.23", "from_the_nearest_atom_with_the_most_spin_Å": 3.8, "neighbours": "4 N at 1.92 to 1.96 Å", "spin_on_each_atom": {"HSE06": -0.001, "DD-PBE0": -0.001, "r²SCAN": -0.001, "PBEsol": 0.003, "PBEsol on the mesh": 0.004}, "spin_in_its_sphere_in_HSE06": {"s": -0.005, "p": -0.004, "d": 0.011}, "isotropic_a_MHz": {"HSE06": -32.3, "DD-PBE0": -32.1, "r²SCAN": -34.0, "PBEsol": -25.5, "PBEsol on the mesh": -25.5}, "axial_b_MHz": {"HSE06": 1.54, "DD-PBE0": 1.55, "r²SCAN": 1.33, "PBEsol": 1.25, "PBEsol on the mesh": 1.32}, "principal_values_in_HSE06_MHz": [-34.0, -33.7, -29.3], "axis_of_b_in_HSE06": "0.24 0.14 0.96", "quadrupole_coupling_eQVzz/h_MHz": {"HSE06": 19.2, "DD-PBE0": 19.2, "r²SCAN": 17.3, "PBEsol": 14.1, "PBEsol on the mesh": 14.2}, "η_in_HSE06": 0.09}, {"nucleus": "⁷Li", "count": 1, "role": "the defect's own", "place_Å": "-0.78 -0.45 1.23", "from_the_nearest_atom_with_the_most_spin_Å": 2.09, "neighbours": "4 N at 2.01 to 2.10 Å", "spin_on_each_atom": {"HSE06": 0.126, "DD-PBE0": 0.125, "r²SCAN": 0.115, "PBEsol": 0.102, "PBEsol on the mesh": 0.108}, "spin_in_its_sphere_in_HSE06": {"s": -0.001, "p": 0.019, "d": 0.001}, "isotropic_a_MHz": {"HSE06": -3.37, "DD-PBE0": -3.44, "PBEsol": -5.88, "PBEsol on the mesh": -5.08}, "axial_b_MHz": {"HSE06": -1.08, "DD-PBE0": -1.06, "r²SCAN": -0.91, "PBEsol": -0.62, "PBEsol on the mesh": -0.59}, "principal_values_in_HSE06_MHz": [-5.52, -2.3, -2.29], "axis_of_b_in_HSE06": "-0.04 -0.03 1.00", "quadrupole_coupling_eQVzz/h_MHz": {"HSE06": 0.13, "DD-PBE0": 0.13, "r²SCAN": 0.09, "PBEsol": 0.04, "PBEsol on the mesh": 0.04}}, {"nucleus": "¹⁴N", "count": 1, "place_Å": "0.96 0.56 0.72", "from_the_nearest_atom_with_the_most_spin_Å": 3.48, "neighbours": "2 Al at 1.89 Å, 1 Ga at 1.96 Å and 1 Li at 2.08 Å", "spin_on_each_atom": {"HSE06": 0.705, "DD-PBE0": 0.701, "r²SCAN": 0.649, "PBEsol": 0.543, "PBEsol on the mesh": 0.551}, "spin_in_its_sphere_in_HSE06": {"s": 0.016, "p": 0.474}, "isotropic_a_MHz": {"HSE06": 6.71, "DD-PBE0": 6.51, "r²SCAN": 13.0, "PBEsol": 4.29, "PBEsol on the mesh": 4.33}, "core's_part_of_a_in_HSE06_MHz": -11.1, "axial_b_MHz": {"HSE06": 11.0, "DD-PBE0": 11.0, "r²SCAN": 10.2, "PBEsol": 7.78, "PBEsol on the mesh": 8.13}, "principal_values_in_HSE06_MHz": [28.7, -4.32, -4.25], "axis_of_b_in_HSE06": "0.78 0.45 -0.43", "quadrupole_coupling_eQVzz/h_MHz": {"HSE06": 4.99, "DD-PBE0": 4.97, "r²SCAN": 4.43, "PBEsol": 3.19, "PBEsol on the mesh": 3.44}, "η_in_HSE06": 0.22}, {"nucleus": "¹⁴N", "count": 2, "role": "the one with the most spin in HSE06", "place_Å": "-2.52 0.56 0.65", "neighbours": "3 Al at 1.89 to 1.92 Å and 1 Li at 2.09 Å", "spin_on_each_atom": {"HSE06": 0.72, "DD-PBE0": 0.717, "r²SCAN": 0.665, "PBEsol": 0.552, "PBEsol on the mesh": 0.56}, "spin_in_its_sphere_in_HSE06": {"s": 0.016, "p": 0.479}, "isotropic_a_MHz": {"HSE06": 6.17, "DD-PBE0": 5.97, "r²SCAN": 12.7, "PBEsol": 3.97, "PBEsol on the mesh": 4.03}, "core's_part_of_a_in_HSE06_MHz": -11.2, "axial_b_MHz": {"HSE06": 11.2, "DD-PBE0": 11.2, "r²SCAN": 10.5, "PBEsol": 8.01, "PBEsol on the mesh": 8.29}, "principal_values_in_HSE06_MHz": [28.6, -5.05, -4.99], "axis_of_b_in_HSE06": "0.80 -0.46 0.39", "quadrupole_coupling_eQVzz/h_MHz": {"HSE06": 5.43, "DD-PBE0": 5.41, "r²SCAN": 4.9, "PBEsol": 3.66, "PBEsol on the mesh": 3.83}, "η_in_HSE06": 0.01}, {"nucleus": "¹⁴N", "count": 1, "place_Å": "-0.77 -0.44 3.24", "from_the_nearest_atom_with_the_most_spin_Å": 3.28, "neighbours": "3 Al at 1.87 Å and 1 Li at 2.01 Å", "spin_on_each_atom": {"HSE06": 0.259, "DD-PBE0": 0.261, "r²SCAN": 0.294, "PBEsol": 0.309, "PBEsol on the mesh": 0.322}, "spin_in_its_sphere_in_HSE06": {"s": 0.009, "p": 0.184}, "isotropic_a_MHz": {"HSE06": 5.51, "DD-PBE0": 5.35, "r²SCAN": 7.58, "PBEsol": 3.73, "PBEsol on the mesh": 4.08}, "core's_part_of_a_in_HSE06_MHz": -4.33, "axial_b_MHz": {"HSE06": 3.58, "DD-PBE0": 3.62, "r²SCAN": 4.03, "PBEsol": 3.91, "PBEsol on the mesh": 4.14}, "principal_values_in_HSE06_MHz": [12.7, 1.97, 1.88], "axis_of_b_in_HSE06": "-0.03 -0.02 1.00", "quadrupole_coupling_eQVzz/h_MHz": {"HSE06": 1.4, "DD-PBE0": 1.42, "r²SCAN": 1.61, "PBEsol": 1.62, "PBEsol on the mesh": 1.72}, "η_in_HSE06": 0.01}, {"nucleus": "²⁷Al", "count": 2, "place_Å": "-2.39 -3.18 1.34", "from_the_nearest_atom_with_the_most_spin_Å": 1.9, "neighbours": "4 N at 1.87 to 1.90 Å", "spin_on_each_atom": {"HSE06": -0.003, "DD-PBE0": -0.003, "r²SCAN": -0.004, "PBEsol": 0.001, "PBEsol on the mesh": 0.001}, "spin_in_its_sphere_in_HSE06": {"s": -0.003, "p": -0.005, "d": 0.004}, "isotropic_a_MHz": {"HSE06": -9.07, "DD-PBE0": -9.01, "r²SCAN": -8.8, "PBEsol": -7.15, "PBEsol on the mesh": -6.52}, "axial_b_MHz": {"HSE06": 0.4, "DD-PBE0": 0.4, "r²SCAN": 0.34, "PBEsol": 0.38, "PBEsol on the mesh": 0.35}, "principal_values_in_HSE06_MHz": [-9.53, -9.4, -8.27], "axis_of_b_in_HSE06": "0.79 0.49 -0.36", "quadrupole_coupling_eQVzz/h_MHz": {"HSE06": 3.91, "DD-PBE0": 3.9, "r²SCAN": 3.39, "PBEsol": 3.0, "PBEsol on the mesh": 2.96}, "η_in_HSE06": 0.43}, {"nucleus": "²⁷Al", "count": 2, "place_Å": "2.40 -0.48 1.36", "from_the_nearest_atom_with_the_most_spin_Å": 3.81, "neighbours": "4 N at 1.87 to 1.89 Å", "spin_on_each_atom": {"HSE06": -0.003, "DD-PBE0": -0.002, "r²SCAN": -0.003, "PBEsol": 0.002, "PBEsol on the mesh": 0.001}, "spin_in_its_sphere_in_HSE06": {"s": -0.003, "p": -0.005, "d": 0.004}, "isotropic_a_MHz": {"HSE06": -8.84, "DD-PBE0": -8.77, "r²SCAN": -8.56, "PBEsol": -6.91, "PBEsol on the mesh": -6.3}, "axial_b_MHz": {"HSE06": 0.41, "DD-PBE0": 0.41, "r²SCAN": 0.35, "PBEsol": 0.42, "PBEsol on the mesh": 0.37}, "principal_values_in_HSE06_MHz": [-9.31, -9.17, -8.03], "axis_of_b_in_HSE06": "0.84 -0.44 0.33", "quadrupole_coupling_eQVzz/h_MHz": {"HSE06": 3.66, "DD-PBE0": 3.65, "r²SCAN": 3.17, "PBEsol": 2.83, "PBEsol on the mesh": 2.79}, "η_in_HSE06": 0.38}, {"nucleus": "²⁷Al", "count": 2, "place_Å": "0.84 -3.18 1.34", "from_the_nearest_atom_with_the_most_spin_Å": 1.89, "neighbours": "4 N at 1.87 to 1.89 Å", "spin_on_each_atom": {"HSE06": -0.003, "DD-PBE0": -0.003, "r²SCAN": -0.004, "PBEsol": 0.001, "PBEsol on the mesh": 0.001}, "spin_in_its_sphere_in_HSE06": {"s": -0.003, "p": -0.005, "d": 0.004}, "isotropic_a_MHz": {"HSE06": -8.76, "DD-PBE0": -8.7, "r²SCAN": -8.52, "PBEsol": -6.73, "PBEsol on the mesh": -6.57}, "axial_b_MHz": {"HSE06": 0.39, "DD-PBE0": 0.39, "r²SCAN": 0.33, "PBEsol": 0.36, "PBEsol on the mesh": 0.35}, "principal_values_in_HSE06_MHz": [-9.24, -9.08, -7.98], "axis_of_b_in_HSE06": "0.81 -0.45 0.37", "quadrupole_coupling_eQVzz/h_MHz": {"HSE06": 3.99, "DD-PBE0": 3.98, "r²SCAN": 3.46, "PBEsol": 3.02, "PBEsol on the mesh": 3.01}, "η_in_HSE06": 0.46}], "agreement_between_methods": {"about": "Each is against HSE06. The overlap is 1 − Σ|s − s′|/Σ(|s| + |s′|) over all atoms, and is 1 where their spins are the same. The counts and the mean are over the shells above that have a principal value of 5 MHz or more in HSE06, and the mean is of the changes' sizes, in the principal value whose axis lies nearest to that of HSE06's largest. DD-PBE0 has nearly HSE06's share of exact exchange in this host, so their agreement is little test.", "DD-PBE0": {"overlap_of_the_atoms'_spins": 1.0, "shells_with_the_same_sign_of_a": "8 of 8", "same_strongest_shell": true, "mean_change_in_the_largest_principal_value_percent": 1}, "r²SCAN": {"overlap_of_the_atoms'_spins": 0.94, "shells_with_the_same_sign_of_a": "7 of 7", "same_strongest_shell": true, "mean_change_in_the_largest_principal_value_percent": 10}, "PBEsol": {"overlap_of_the_atoms'_spins": 0.83, "shells_with_the_same_sign_of_a": "8 of 8", "same_strongest_shell": true, "mean_change_in_the_largest_principal_value_percent": 23}}, "host_crystal": {"space_group": "P6_3mc", "primitive_cell_Å": ["3.1071 0.0000 0.0000", "-1.5536 2.6908 0.0000", "0.0000 0.0000 4.9789"], "supercell_matrix": [[-4, 0, 0], [1, -2, 2], [2, 5, 0]], "nearest_image_Å": 12.4}, "run_times": ["a rough start in PBEsol or PBEsol+U, an HSE06 relaxation, and the couplings in HSE06 and then in the three other methods, and in PBEsol on a mesh, in VASP (160 atoms): 5,168 s on 16 vCPUs (AMD EPYC).", "a rough start in PBEsol or PBEsol+U and an HSE06 relaxation of the other state, in VASP (160 atoms): 1,838 s on 16 vCPUs (Intel Xeon)."]}